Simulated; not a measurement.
{"formula": "VS2", "space_group": "Fmm2", "property": "lattice thermal conductivity", "of": {"temperature_K": 300}, "method": {"name": "harmonic phonons by finite displacements in r²SCAN+rVV10", "program": "Our DFT code for the forces and phonopy 4.13 for the interpolation, with our own scripts for the force constants and sums", "known_error": "In our tests of r²SCAN, 11 of 136 crystals with a measured structure had an imaginary mode, and in 7 crystals whose lowest mode was at 20i to 73i cm⁻¹, VASP's lay within 9 cm⁻¹ of it."}, "notes": ["Wavevectors q are in the reciprocal axes of the conventional cell.", "The remaining notes are on the crystal's structure and ground state.", "r²SCAN+rVV10 can choose the wrong magnetic order, or give one to a crystal that really has none."], "caution": "Some of these results are doubtful; see the notes after them.", "values": {"conductivity_W_per_m_K": null}, "structure": {"cell": {"a": 3.181, "b": 12.305, "c": 5.487}, "sites": [["V", "4a", 0, 0, 0], ["S", "8c", 0, 0.1203, 0.3336]], "relaxed_in": "r²SCAN+rVV10", "starting_structure": "a calculated one from the Open Quantum Materials Database"}, "ground_state": {"method": "r²SCAN+rVV10", "program": "our DFT code", "energy_above_hull_meV_per_atom": 18, "magnetic_order": "antiferromagnetic"}, "notes_on_the_results": {"notes": ["No conductivity was calculated, since the Boltzmann equation needs every phonon to be real.", "With so small a gap the electrons are smeared by 0.15 eV, as a metal's are, which can put some of them across it.", "There are imaginary modes at 1 of the 10 wavevectors that were calculated. The lowest calculated mode is 23i cm⁻¹ at the zone-boundary point q = (0, 1, 0). It has 56% of its kinetic energy on S and 44% on V, and moves the atoms mostly along c. So the crystal would probably distort at 0 K, unless zero-point motion prevents it. Heat can make such a structure stable, which harmonic phonons can't show.", "The remaining notes are on the crystal's structure and ground state.", "The crystal's relaxation moved far from the starting structure.", "Calculated moments can open a gap as narrow as this crystal's in one that is really a metal, as r²SCAN's do in TaSe₂, though a real gap may also be wider."]}, "run_times": {"this_property": ["Our DFT code, r²SCAN+rVV10 single point, 53 runs (spin-polarised): from 16 s (6 atoms, 1,296 k-points) to 2.8 min (36 atoms, 216 k-points) on 16 vCPUs, summing to 74 min.", "phonopy, phonon spectrum and thermal properties from given force constants (3 atoms): 2 s on 4 vCPUs (AMD EPYC).", "phonopy, phonon density of states from given force constants (3 atoms): 2 s on 4 vCPUs (AMD EPYC).", "Together these used 20 vCPU-hours."]}}